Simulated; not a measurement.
{"formula": "Sr2ZnGe", "space_group": "P2_1/m", "property": "Bader charges", "method": {"name": "r²SCAN, with Bader's analysis of the density", "program": "our DFT code", "known_error": "In our tests on over 100 crystals, our DFT code's and VASP's mean charges of an element differed by 0.01 e in the median, and by about 0.3 e at most, in perchlorates, where our DFT code's match a calculation with all the electrons."}, "notes": ["A Bader charge is not an oxidation state: in a salt it's usually smaller, and in an alloy it also counts how the atoms share the space.", "Our own script averages the atoms' charges, and gives any maximum of the density on a bond between two like atoms of a non-metal or metalloid to those atoms."], "caution": "The crystal's structure or ground state is in some doubt; see the notes after the results.", "values": {"mean_charges_e": {"Sr": 1.31, "Zn": -0.84, "Ge": -1.78}, "mean_basin_volumes_Å3": {"Sr": 22.6, "Zn": 32.7, "Ge": 41.3}}, "structure": {"cell": {"a": 6.528, "b": 4.437, "c": 8.758, "beta": 109.84}, "sites": [["Sr", "2e", 0.2106, 0.25, 0.4239], ["Sr", "2e", 0.2227, 0.25, 0.9339], ["Zn", "2e", 0.6146, 0.25, 0.7759], ["Ge", "2e", 0.6362, 0.25, 0.2851]], "relaxed_in": "r²SCAN", "starting_structure": "a calculated one from the Alexandria database"}, "ground_state": {"method": "r²SCAN", "program": "our DFT code", "energy_above_hull_meV_per_atom": 39, "magnetic_order": "none"}, "notes_on_the_results": {"notes": ["The remaining notes are on the crystal's structure and ground state.", "In r²SCAN, a gap as narrow as this crystal's is often half the real one, or less."]}, "run_times": {"this_property": ["Our DFT code, r²SCAN single point with Bader charges (8 atoms, 168 k-points): 23 s on 4 vCPUs (AMD EPYC)."]}}